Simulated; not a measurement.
{"formula": "CuVO3", "space_group": "R-3", "property": "dielectric response", "method": {"name": "r²SCAN perturbation theory, at 0 K", "program": "dft", "known_error": "In our tests against measurements, in r²SCAN, electronic permittivities over 5, in transition metals' compounds, were typically 16% too high (12 crystals), and static ones from 20 to 40 were 16% off (20, mostly measured at room temperature)."}, "notes": ["In our tests on crystals that have gaps under 1.5 eV and no Pb or Bi, the electronic permittivity was up to 40% off.", "Our six compounds of Cu had electronic permittivities 15 to 38% too high.", "The indices and the reflectance, at normal incidence, hold well below the gap and above the vibrations, and the polarisability is by Clausius and Mossotti's relation. A single permittivity is a mean over directions, and the single index and the reflectance follow from the mean electronic permittivity. The principal indices are listed lowest first, and the birefringence is their spread.", "Tensors have x along a and y in the plane of a and b, and a Born tensor is that of the atom at its site's listed position, with a row for each direction of the field.", "The listed frequencies are harmonic, at Γ and transverse, with each degenerate set given once. Stability away from Γ wasn't calculated.", "The remaining notes are on the crystal's structure and ground state.", "r²SCAN puts Cu's and Ag's filled d levels too high, so such a compound's gap is typically 0.8 to 1.5 eV too narrow, and can close."], "structure": {"cell": {"a": 4.929, "c": 14.057}, "sites": [["Cu", "6c", 0, 0, 0.1415], ["V", "6c", 0, 0, 0.3552], ["O", "18f", 0.0078, 0.37, 0.9237]], "relaxed_in": "r²SCAN", "starting_structure": "a calculated one from the Materials Project"}, "values": {"static_permittivity": 36.5, "electronic_permittivity": 17.6, "ionic_permittivity": 18.9, "refractive_index": 4.19, "principal_refractive_indices": [3.804, 4.377, 4.377], "birefringence": 0.573, "reflectance_below_the_gap": 0.378, "electronic_polarisability_Å3_per_formula_unit": 9.97, "static_permittivity_tensor": [[46.1, 0, 0], [0, 46.1, 0], [0, 0, 17.3]], "electronic_permittivity_tensor": [[19.2, 0, 0], [0, 19.2, 0], [0, 0, 14.5]], "born_charges_e": [{"site": "Cu", "mean": 0.67, "tensor": [[0.63, 0.18, 0], [-0.18, 0.63, 0], [0, 0, 0.74]]}, {"site": "V", "mean": 5.7, "tensor": [[7.27, 0.49, 0], [-0.49, 7.27, 0], [0, 0, 2.55]]}, {"site": "O", "mean": -2.12, "tensor": [[-3.95, -1.5, 0.08], [-1.06, -1.31, -0.18], [-0.41, -0.41, -1.1]]}], "infrared_active_frequencies_cm-1": [169, 171, 250, 359, 408, 506, 581, 711], "permittivity_that_each_adds": [0.4, 1.94, 11.5, 0.05, 1.79, 0.48, 2.72, 0.0], "other_optical_frequencies_cm-1": [122, 153, 237, 261, 310, 382, 465, 467, 680, 686], "highest_polar_longitudinal_frequency_cm-1": 711}, "ground_state": {"method": "r²SCAN", "program": "dft", "energy_above_hull_meV_per_atom": 0, "magnetic_order": "none"}, "notes_on_the_results": {"notes": ["Of the 18.9 that the ions add to the mean permittivity, 11.5 comes from the vibration at 250 cm⁻¹ (kinetic energy 75% O and 20% V), 2.72 from that at 581 cm⁻¹ (79% O and 21% V) and 1.94 from that at 171 cm⁻¹ (55% Cu, 24% V and 21% O). The lowest vibration that adds 0.1 or more is at 169 cm⁻¹ (57% Cu, 32% O and 11% V), and adds 0.40. The polar vibrations' mean frequency, weighted by what each adds and taken over inverse squares, is 257 cm⁻¹.", "The lowest optical vibration's kinetic energy is 98% Cu, and the highest one's 90% O.", "The structure's symmetry forbids piezoelectricity."]}, "run_times": {"this_property": ["r²SCAN DFPT Γ-point phonons, permittivity and Born charges with their ground state (10 atoms, 432 k-points, 576-point k-mesh for the field's response in a reduced basis): 12 min on 16 vCPUs (Intel Xeon)."]}}